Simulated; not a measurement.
{"formula": "InAlP2", "space_group": "P-4m2", "property": "a dopant's or impurity's charge states, levels and formation energy", "of": {"defect": "Mn on Al's site"}, "series": ["Guests on Al's site in InAlP2 (P-4m2)", "Mn on Al's site in different crystals"], "results": {"r²SCAN": {"method": {"name": "r²SCAN supercell at one k-point, searched from several starting structures in PBEsol, corrected for its size, and set against HSE06's band edges", "program": "VASP 6.6.1 for the supercells and the alignment of the band edges, and our DFT code for the host's permittivities, gap in HSE06 and competing phases, with our own scripts for the search, the relaxations and the size correction", "known_error": "As it's run here, against 45 measured levels of 3d metals on a site (19 in Si or Ge), this method was 0.21 eV off on average, or 17% of the gap (101% at worst), and mostly too high, where guessing mid-gap is 24% off. Any that it didn't find in the gap (8) count as at its edge. That missed our pass mark, since it often mistook the change from one guest to another. As it's run here, 30 levels of 3d metals were 0.19 eV from measured ones on average, or 22% of their mean depth, and mostly too high. Any that it didn't find in the gap (1) count as at its edge. The tests of the method as it's run here weren't blind: the calculation, and our rules for which values count, were refined after results on those cases had been seen, though nothing was fitted to them. With earlier builds and no larger supercell, a blind test passed our mark on 28 levels of Ti to Cu, nearly all in tetrahedral semiconductors, whose depths were 0.18 eV from measured ones on average (21% of the mean depth), though both in gaps of over 3.5 eV were 0.8 eV too high. Formation energies were checked only for 8 interstitial 3d metals in Si, and were 0.43 eV (16%) from measured ones on average, and mostly too low.", "formation_energies": "They are VASP's, all lowered by 0.01 eV, which is our DFT code's difference from it on single points at a charge of −1, each with its own elements. That is because VASP's PAW files here are lighter."}, "values": {"host_band_gap_in_HSE06_eV": 2.27, "stable_charges": [1, 0, -1], "transition_levels": [{"charges": "+1/0", "above_valence_band_eV": 0.17, "below_conduction_band_eV": 2.1}, {"charges": "0/-1", "above_valence_band_eV": 0.63, "below_conduction_band_eV": 1.63}], "formation_energy_with_fermi_level_at_valence_band_top_eV": {"+2": 1.13, "+1": 0.92, "0": 1.08, "-1": 1.71}, "formation_energy_with_fermi_level_in_mid_gap_eV": 0.58, "growth_for_these_energies": {"favours_the_defect": "most", "chemical_potentials_from_elements_at_0_K_eV": {"Mn": -0.68, "Al": -0.93}, "in_equilibrium_with": ["the phases into which the crystal would decompose, in its place", "solid MnP (structure from our own calculations)", "solid AlP from the Materials Project"]}, "unpaired_electrons": {"+1": 3, "0": 4, "-1": 5}}, "bader_charges": {"method": "Bader's partition of r²SCAN's density in our DFT code, on VASP's structures and spins, in units of e. They are usually much smaller than formal charges.", "by_the_cell's_charge": {"+1": {"guest": 1.02, "atom_that_it_replaces": 2.2, "nearest_neighbours": [{"element": "P", "count": 4, "mean_charge": -1.22, "in_the_perfect_crystal": -1.58}]}, "0": {"guest": 1.03, "atom_that_it_replaces": 2.2, "nearest_neighbours": [{"element": "P", "count": 4, "mean_charge": -1.3, "in_the_perfect_crystal": -1.58}]}, "−1": {"guest": 1.02, "atom_that_it_replaces": 2.2, "nearest_neighbours": [{"element": "P", "count": 4, "mean_charge": -1.39, "in_the_perfect_crystal": -1.58}]}}}, "second_code": {"method": "Our DFT code repeated the stable states in r²SCAN as single points on VASP's structures and spins, with its own PAW files and its own energies of the elements. It then searched each for a lower electronic state, with the spin free and the atoms held. The structures, the band edges, any change in a larger supercell and any hydrogen-like estimate are taken from the first calculation, so those aren't checked.", "levels_above_valence_band": {"(+1/0)": {"VASP_eV": 0.17, "dft_eV": 0.17, "difference_as_percent_of_the_gap": 0.2}, "(0/−1)": {"VASP_eV": 0.63, "dft_eV": 0.63, "difference_as_percent_of_the_gap": 0.1}}, "formation_energy_from_the_elements_in_mid_gap": {"VASP_eV": 0.83, "dft_eV": 0.83, "difference_as_percent": -0.6}, "search_by_charge": {"+1": "It found no state more than 0.05 eV lower.", "0": "It found no state more than 0.05 eV lower.", "−1": "It found no state more than 0.05 eV lower."}}}, "HSE06": {"method": {"name": "HSE06 supercell at one k-point, with the atoms relaxed from where r²SCAN left them after a search in PBEsol, and corrected for its size", "program": "Our DFT code, after the semilocal runs in VASP 6.6.1, with our own scripts for the search, the relaxations and the size correction", "known_error": "As it's run here, against 45 measured levels of 3d metals on a site (19 in Si or Ge), this method was 0.18 eV off on average, or 16% of the gap (101% at worst), where guessing mid-gap is 24% off. Any that it didn't find in the gap (7) count as at its edge. That missed our pass mark, since it often mistook the change from one guest to another. As it's run here, 30 levels of 3d metals were 0.18 eV from measured ones on average, or 21% of their mean depth. Any that it didn't find in the gap (5) count as at its edge. The tests of the method as it's run here weren't blind: the calculation, and our rules for which values count, were refined after results on those cases had been seen, though nothing was fitted to them."}, "values": {"host_band_gap_eV": 2.27, "stable_charges": [0, -1], "transition_levels": [{"charges": "0/-1", "above_valence_band_eV": 0.32, "below_conduction_band_eV": 1.95}]}}, "DD-RSH-CAM": {"method": {"name": "DD-RSH-CAM supercell at one k-point, with the atoms relaxed from where r²SCAN left them after a search in PBEsol, and corrected for its size", "program": "Our DFT code, after the semilocal runs in VASP 6.6.1, with our own scripts for the search, the relaxations and the size correction", "known_error": "As it's run here, against 42 measured levels of 3d metals on a site (19 in Si or Ge), this method was 0.23 eV off on average, or 19% of the gap (89% at worst), where guessing mid-gap is 24% off. Any that it didn't find in the gap (7) count as at its edge. That missed our pass mark, since it often mistook the change from one guest to another. It gave no value for 3 more. As it's run here, 27 levels of 3d metals were 0.44 eV from measured ones on average, or 51% of their mean depth. We count that as a miss. Any that it didn't find in the gap (7) count as at its edge. It gave no value for 3 more, which may be the harder ones. The tests of the method as it's run here weren't blind: the calculation, and our rules for which values count, were refined after results on those cases had been seen, though nothing was fitted to them."}, "values": {"host_band_gap_eV": 2.38, "stable_charges": [0, -1], "transition_levels": [{"charges": "0/-1", "above_valence_band_eV": 0.27, "below_conduction_band_eV": 2.11}], "capture_of_a_carrier": {"charge_before": 0, "captures": "electron", "zero_phonon_line_eV": 2.11, "relaxation_energy_eV": 0.13, "mean_phonon_energy_meV": 34, "huang_rhys_factor": 3.8, "classical_barrier_to_nonradiative_capture_eV": 7.43, "emission_peak_if_radiative_eV": 1.98, "emission_width_at_300_K_eV": 0.21}}}}, "formation_energy_from_the_elements_in_mid_gap": {"about": "The guest comes from its element at 0 K, and any atom that it replaces returns to its own, so no compound limits their chemical potentials. The Fermi level is in the middle of HSE06's gap, and each method has its own lowest charge there. The elements have r²SCAN's structures and magnetic orders in each method, but for weak moments and moves worth under 0.05 eV, and any change that r²SCAN found in a larger supercell is added in each. Unless it's noted otherwise, the r²SCAN and rev-vdW-DF2 values are VASP's, shifted by our DFT code's difference from it on single points in r²SCAN. The HSE06 value comes from the same code and supercells as its levels, with no dispersion forces. The rev-vdW-DF2 value comes from single points in VASP on r²SCAN's structures and spins, at each charge within 0.5 eV of the lowest in r²SCAN. HSE06's and rev-vdW-DF2's formation energies haven't been checked against measurements. HSE06's value rests on elemental Mn, and a hybrid is poorly suited to a magnetic metal.", "r²SCAN": {"program": "VASP, shifted towards our DFT code", "charge": -1, "energy_eV": 0.83}, "HSE06": {"program": "our DFT code", "charge": -1, "energy_eV": 0.27, "by_charge_with_fermi_level_at_valence_band_top_eV": {"0": 1.09, "−1": 1.41}}, "rev-vdW-DF2": {"program": "VASP, shifted towards our DFT code", "charge": -1, "energy_eV": 1.46}, "agreement": {"on_the_sign": "they agree", "spread_eV": 1.19, "spread_as_percent_of_the_mean_size": 139}}, "explaining_quantities": {"about": "These are for the first supercell, and the charges that came out stable, except those whose energy is only an estimate. Each functional relaxes from the last one's structure, and stops once it's predicted to gain under 8 meV more (16 in r²SCAN, after its first step), so distances may be a few hundredths of an Å off its own minimum, or still the last one's. One k-point can split bonds that should be equal, by as much as 6% for a soft centre in a narrow gap, and so a splitting of that size doesn't show a real distortion. A guest's move off its site may be false too. Orbitals are Kohn–Sham ones at the supercell's one k-point, which misses the band edges, and count from that functional's own valence-band top with no correction for the cell's charge, so they aren't transition levels. The nearest atoms needn't all be bonded.", "host_band_edges_on_r²SCAN's_structure_with_the_mean_potentials_aligned": {"r²SCAN": {"valence_band_top_eV": 0.0, "conduction_band_bottom_eV": 1.92}, "HSE06": {"valence_band_top_eV": -0.27, "conduction_band_bottom_eV": 2.0}}, "host_static_permittivity_in_r²SCAN_principal_values": [10.9, 10.9, 11.0], "r²SCAN": {"moments_and_shares": "within VASP's atomic spheres", "nearest_atoms_of_the_replaced_atom_Å": {"P": [2.39, 2.39, 2.39, 2.39]}, "by_charge": {"+1": {"nearest_atoms_Å": {"P": [2.34, 2.35, 2.38, 2.38]}, "guest_off_its_site_Å": 0.08, "largest_move_of_a_host_atom_Å": 0.11, "the_cell's_moment_μB": 3, "moment_on_the_guest_μB": 3.56, "highest_filled_orbital": {"eV": -0.18, "percent_on_the_guest": 20}, "lowest_empty_orbital": {"eV": 0.07, "percent_on_the_guest": 26}}, "0": {"nearest_atoms_Å": {"P": [2.38, 2.38, 2.39, 2.39]}, "guest_off_its_site_Å": 0.02, "largest_move_of_a_host_atom_Å": 0.1, "the_cell's_moment_μB": 4, "moment_on_the_guest_μB": 3.79, "highest_filled_orbital": {"eV": 0.01, "percent_on_the_guest": 24}, "lowest_empty_orbital": {"eV": 0.33, "percent_on_the_guest": 40}}, "-1": {"nearest_atoms_Å": {"P": [2.43, 2.44, 2.44, 2.44]}, "guest_off_its_site_Å": 0.01, "largest_move_of_a_host_atom_Å": 0.05, "the_cell's_moment_μB": 5, "moment_on_the_guest_μB": 4.2, "highest_filled_orbital": {"eV": 0.22, "percent_on_the_guest": 39}, "lowest_empty_orbital": {"eV": 2.22, "percent_on_the_guest": 10}}}}, "HSE06": {"moments_and_shares": "Hirshfeld's and Voronoi's, in our DFT code", "nearest_atoms_of_the_replaced_atom_Å": {"P": [2.39, 2.39, 2.39, 2.39]}, "by_charge": {"0": {"nearest_atoms_Å": {"P": [2.42, 2.42, 2.42, 2.42]}, "guest_off_its_site_Å": 0.01, "largest_move_of_a_host_atom_Å": 0.11, "the_cell's_moment_μB": 4, "moment_on_the_guest_μB": 4.14, "highest_filled_orbital": {"eV": -0.13, "percent_on_the_guest": 8}, "lowest_empty_orbital": {"eV": 0.48, "percent_on_the_guest": 21}}, "-1": {"nearest_atoms_Å": {"P": [2.46, 2.46, 2.47, 2.47]}, "guest_off_its_site_Å": 0.0, "largest_move_of_a_host_atom_Å": 0.08, "the_cell's_moment_μB": 5, "moment_on_the_guest_μB": 4.49, "highest_filled_orbital": {"eV": -0.03, "percent_on_the_guest": 13}, "lowest_empty_orbital": {"eV": 2.62, "percent_on_the_guest": 1}}}}, "DD-RSH-CAM": {"moments_and_shares": "Hirshfeld's and Voronoi's, in our DFT code", "nearest_atoms_of_the_replaced_atom_Å": {"P": [2.39, 2.39, 2.39, 2.39]}, "by_charge": {"0": {"nearest_atoms_Å": {"P": [2.49, 2.49, 2.5, 2.54]}, "guest_off_its_site_Å": 0.02, "largest_move_of_a_host_atom_Å": 0.14, "the_cell's_moment_μB": 4, "moment_on_the_guest_μB": 4.59, "highest_filled_orbital": {"eV": -0.25, "percent_on_the_guest": 7}, "lowest_empty_orbital": {"eV": 0.42, "percent_on_the_guest": 8}}, "-1": {"nearest_atoms_Å": {"P": [2.5, 2.5, 2.5, 2.5]}, "guest_off_its_site_Å": 0.0, "largest_move_of_a_host_atom_Å": 0.12, "the_cell's_moment_μB": 5, "moment_on_the_guest_μB": 4.66, "highest_filled_orbital": {"eV": -0.12, "percent_on_the_guest": 6}, "lowest_empty_orbital": {"eV": 2.73, "percent_on_the_guest": 1}}}}}, "structure": {"host": {"relaxed_in": "r²SCAN", "relaxed_by": "our DFT code", "cell": {"a": 4.016, "c": 5.694}, "sites": [["In", "1a", 0, 0, 0], ["Al", "1c", 0.5, 0.5, 0.5], ["P", "2g", 0, 0.5, 0.2724]], "starting_structure": "a calculated one, made by putting other elements into a structure from the Materials Project or the Crystallography Open Database and relaxing it with the learned potential PET-OMat"}, "defect_in_r²SCAN": {"supercell_vectors_Å": [[-4.016, -8.033, -5.694], [4.016, -8.033, 5.694], [-8.033, 4.016, 5.694]], "the_16_nearest_atoms_from_the_guest_by_charge_Å": {"+1": [["P", 2.06, 0.02, -1.12], ["P", -2.06, 0.0, -1.14], ["P", -0.01, 2.0, 1.3], ["P", -0.01, -2.0, 1.3], ["In", 2.0, -1.99, -2.74], ["In", -2.0, 2.01, -2.76], ["In", -2.01, -2.0, -2.77], ["In", 2.01, 2.02, -2.75], ["In", 2.0, 1.99, 2.88], ["In", 2.01, -2.0, 2.88], ["Al", 0.01, -4.05, 0.03], ["Al", -0.01, 4.05, 0.03], ["In", -2.02, 1.99, 2.9], ["In", -2.01, -2.01, 2.89], ["Al", -4.1, 0.0, 0.09], ["Al", 4.1, 0.0, 0.09]], "0": [["P", 2.06, 0.01, -1.19], ["P", -2.06, 0.01, -1.2], ["P", 0.0, -2.05, 1.22], ["P", -0.01, 2.05, 1.22], ["In", 2.01, -2.0, -2.77], ["In", -2.0, -1.99, -2.79], ["In", 2.02, 2.01, -2.77], ["In", -2.0, 2.01, -2.79], ["In", 1.99, 2.0, 2.8], ["In", 2.01, -2.01, 2.8], ["In", -2.0, -2.01, 2.82], ["In", -2.0, 2.01, 2.82], ["Al", 0.01, -4.08, 0.0], ["Al", -4.08, 0.01, 0.04], ["Al", -0.01, 4.08, 0.01], ["Al", 4.09, 0.0, 0.02]], "-1": [["P", 2.06, 0.01, -1.3], ["P", 0.0, -2.05, 1.31], ["P", -2.06, 0.01, -1.3], ["P", 0.0, 2.06, 1.3], ["In", 2.03, -1.98, -2.83], ["In", -2.03, -1.98, -2.83], ["In", 2.02, 2.0, -2.83], ["In", 1.99, -2.02, 2.84], ["In", -1.99, -2.02, 2.84], ["In", -2.03, 1.99, -2.83], ["Al", 0.0, -4.02, 0.02], ["In", 1.98, 2.04, 2.84], ["In", -1.99, 2.03, 2.84], ["Al", -0.02, 4.03, 0.02], ["Al", 4.03, 0.01, -0.01], ["Al", -4.04, 0.01, -0.02]]}}}, "notes": {"on all the methods": ["Charges from +4 to −2 were calculated, in a supercell of 48 atoms whose images lie 10.6 Å apart. There, at one mean-value k-point, away from Γ, VASP relaxed 51 defect structures with PBEsol, and then, with r²SCAN, the best at each charge that the defect held. A relaxation stops, often at its first step in the second functional, once it is predicted to gain under 4 meV more in the first or 8 meV in the second (16 after its first step), and that gain is counted. One that runs out of steps may have up to 50 meV left. The size correction (after Kumagai and Oba) uses a static permittivity of 10.9 to 11.0 by axis. Of the structures in PBEsol, 16 began from random distortions, at charges of +2, +1, 0 and −1. Where PBEsol left other forms near the best there, the lowest few were relaxed in r²SCAN too. That stage found no clearly lower state that is counted.", "With r²SCAN, VASP also ran the states that are stable or nearly so in a larger supercell, of 96 atoms whose images lie 13.9 Å apart, but at a charge of +1, a carrier that was held in the first cell didn't stay localised there by our test, which can be too strict. So they all keep the first cell's energies, of which that state's is less sure than usual.", "Only the nearest neighbours are listed, so longer bonds may be left out.", "Every value leaves out spin–orbit coupling, which in r²SCAN narrows the host's gap by 0.05 eV (3%).", "The host was relaxed with its symmetry kept. On a coarser k-mesh that both codes took, VASP's gap with the supercell's PAW files differs from our DFT code's in HSE06 by +0.003 eV (+0.1%), and in DD-RSH-CAM by +0.011 eV (+0.5%).", "DD-RSH-CAM's share of exact exchange comes from the electronic permittivity in r²SCAN, and wasn't made self-consistent. Fitted to the screening in the random-phase approximation on r²SCAN's bands, its inverse range is 1.22 Å⁻¹.", "The search can still miss a lower structure. In 91 settled defects of a random sample, twelve further random starting structures at each charge that they held lowered the least energy at some Fermi level by over 0.1 eV in 11, in r²SCAN's first supercell. The median of those falls was 0.4 eV (17% of the gap), and the largest 1.9 eV. Counting unstable charges too, 27 of 424 states fell by over 0.1 eV. This record's values include no such further random structures.", "To scale any error here, 0.1 eV is 4.4% of this crystal's gap in HSE06. The tests and other runs of ours that the methods' notes cite mostly used earlier builds of the programs."], "on r²SCAN": ["Aligned by the mean electrostatic potential, HSE06's valence-band top lies 0.27 eV below r²SCAN's, and its conduction-band bottom 0.08 eV above r²SCAN's, whose gap is 1.92 eV with the supercell's settings. Unless it is said below, a deep level stays put while those edges move, so its depth changes by that edge's shift.", "At a charge of +1, with three unpaired electrons and 85% of the atoms' spin on one Mn, it has 4 P at 2.34 to 2.38 Å, where Al had 4 P at 2.39 Å. At a charge of 0, with four unpaired electrons and 93% of the atoms' spin on one Mn, it has 4 P at 2.38 Å, where Al had 4 P at 2.39 Å. At a charge of −1, with five unpaired electrons and 96% of the atoms' spin on one Mn, it has 4 P at 2.44 Å, where Al had 4 P at 2.39 Å.", "These energies put the crystal 14 meV per atom above its competing phases of other formulas, which is within the functional's error, so it is taken as level with them, which narrows the chemical potentials' range or fixes them.", "Of that relaxation, 0.05 eV is the correction for the cell's size, mostly for the ions' polarisation beyond it. The motion and its forces are only those within the cell. By the forces that set off that motion, the phonons' mean energy is 33 meV, and so the Huang–Rhys factor is 7.4. That makes the band 0.21 eV wide at half its height in the cold, and 0.28 eV at 300 K. The two states' parabolas cross 1.9 eV up, which is the classical barrier to capture without light. Any error in HSE06's gap passes into these energies. Stiff modes rule the phonons' mean energy, so the Huang–Rhys factor is a lower bound. This isn't the light of a transition within Mn's own d or f shells, which wasn't calculated. In our tests of an earlier version of this method in GaN, emission peaks were 0.15 to 0.9 eV too low, or 4 to 26% of its gap.", "Where Mn has a partly filled d or f shell, its levels are less sure, since r²SCAN misplaces such a shell.", "No formation energy is given at a charge of +4, where the spin that lay lowest in PBEsol had some of its charge in a band, so that the one that was kept may be an excited state.", "With the Fermi level less than 0.55 eV below the conduction-band bottom its energy is below zero, so it would form until it had pushed the Fermi level back.", "At a charge of +2, where it isn't stable, the last carriers may be the band's own, which only so small a cell holds near the defect. The level (+1/0) lies inside r²SCAN's own valence band, and would leave the gap if it moved with that edge to HSE06's.", "The chemical potentials rest on energies at 0 K in r²SCAN, by our DFT code, of the elements, the host and any competing phases, each relaxed within its symmetry and searched for lower magnetic states in small cells. Those phases were picked from lists of known and predicted crystals by earlier calculations and learned potentials' estimates, so one may have been missed. Unmeasured cells that seem to be only the host with a little of the guest weren't counted.", "The formation energy depends only on the difference between the two chemical potentials, and other pairs may give the same."], "on HSE06": ["Our DFT code then relaxed the perfect cell and six of the defect's structures in HSE06, on the same lattice. The perfect cell's atoms hardly moved. The valence-band top and the gap of 2.27 eV are HSE06's by our DFT code for the crystal's own cell, whose atoms were relaxed likewise, but on a k-mesh and with its symmetry kept. That hardly changed the gap.", "At each structure's end our DFT code searched for a lower electronic state, with the net spin free. The atoms were held in that search, so it can miss a state that is lower only once they have moved. At a charge of +4 it found a state 1.33 eV lower, with a net moment of 2.0 μB, which isn't counted, since a carrier is in a band or a wide orbital there, which gains too much by exchange with itself in so small a cell.", "No positive state was found to be stable in the gap (though the crossing (+1/0) lies only 0.08 eV inside the valence band).", "Counting from the valence-band top, the study from r²SCAN's energies, in the same gap, has (+1/0) at 0.17 eV; (0/−1) at 0.63 eV.", "At a charge of 0, with four unpaired electrons and 93% of the atoms' spin on one Mn, it has 4 P at 2.42 Å, where Al had 4 P at 2.39 Å. At a charge of −1, with five unpaired electrons and 90% of the atoms' spin on one Mn, it has 4 P at 2.47 Å, where Al had 4 P at 2.39 Å.", "The defect's own relaxation in HSE06 gained 0.02 eV at +4, 0.09 eV at +2, 0.05 eV at +1, 0.05 eV at 0 and 0.02 eV at −1.", "Of that relaxation, 0.05 eV is the correction for the cell's size, mostly for the ions' polarisation beyond it. The motion and its forces are only those within the cell. By the forces that set off that motion, the phonons' mean energy is 33 meV, and so the Huang–Rhys factor is 6.5. That makes the band 0.20 eV wide at half its height in the cold, and 0.26 eV at 300 K. The two states' parabolas cross 3.5 eV up, which is the classical barrier to capture without light. Any error in HSE06's gap passes into these energies. Stiff modes rule the phonons' mean energy, so the Huang–Rhys factor is a lower bound. This isn't the light of a transition within Mn's own d or f shells, which wasn't calculated. This hybrid's light, as it's calculated here, wasn't checked against measurement.", "Where Mn has a partly filled d or f shell, its levels are less sure, since its starting structures and spins come from semilocal functionals, and a hybrid too can misplace such a shell."], "on DD-RSH-CAM": ["Our DFT code then relaxed the perfect cell and six of the defect's structures in DD-RSH-CAM, on the same lattice. The perfect cell's atoms moved by up to 0.01 Å, which gained 0.00 eV, and the defect's structures were given the same moves beforehand. The valence-band top and the gap of 2.38 eV are DD-RSH-CAM's by our DFT code for the crystal's own cell, whose atoms were relaxed likewise, but on a k-mesh and with its symmetry kept. That hardly changed the gap. DD-RSH-CAM's share of exact exchange falls from 100% at short range to 12% at long range, which is the inverse of the crystal's electronic permittivity, and is half way between at 0.4 Å.", "At each structure's end our DFT code searched for a lower electronic state, with the net spin free. The atoms were held in that search, so it can miss a state that is lower only once they have moved. For the states that count it found none more than 0.03 eV lower.", "As the Fermi level rises through the gap, the defect's charge goes from 0 to −1. (0/−1) lies 0.27 eV above the valence-band top and 2.11 eV below the conduction-band bottom. No positive state was found to be stable in the gap (though the crossing (+1/0) lies only 0.08 eV inside the valence band).", "Counting from the valence-band top, the study from r²SCAN's energies, in HSE06's gap of 2.3 eV, has (+1/0) at 0.17 eV; (0/−1) at 0.63 eV.", "At a charge of 0, with four unpaired electrons and 87% of the atoms' spin on one Mn, it has 4 P at 2.49 to 2.54 Å, where Al had 4 P at 2.39 Å. At a charge of −1, with five unpaired electrons and 93% of the atoms' spin on one Mn, it has 4 P at 2.50 Å, where Al had 4 P at 2.39 Å.", "In DD-RSH-CAM some of the charge is in a band at a charge of +4, so that state is left out.", "The defect's own relaxation in DD-RSH-CAM gained 0.46 eV at +2, 0.25 eV at +1, 0.24 eV at 0 and 0.08 eV at −1.", "At a charge of 0 the defect can capture an electron from the conduction-band bottom, which frees 2.11 eV. The atoms then move, by 1.3 amu^½ Å in mass-weighted distance, and give 0.13 eV to phonons, so the emission peaks at 1.98 eV. Of that relaxation, 0.04 eV is the correction for the cell's size, mostly for the ions' polarisation beyond it. The motion and its forces are only those within the cell. By the forces that set off that motion, the phonons' mean energy is 34 meV, and so the Huang–Rhys factor is 3.8. That makes the band 0.16 eV wide at half its height in the cold, and 0.21 eV at 300 K. The two states' parabolas cross 7.4 eV up, which is the classical barrier to capture without light. Any error in DD-RSH-CAM's gap passes into these energies. Stiff modes rule the phonons' mean energy, so the Huang–Rhys factor is a lower bound. This isn't the light of a transition within Mn's own d or f shells, which wasn't calculated. This hybrid's light, as it's calculated here, wasn't checked against measurement.", "Where Mn has a partly filled d or f shell, its levels are less sure, since its starting structures and spins come from semilocal functionals, and a hybrid too can misplace such a shell."]}, "run_times": ["HSE06 single point, with a search for lower states, in our DFT code, 2 runs (48 atoms): 158 to 249 s each on 8 vCPUs (AMD EPYC, Intel Xeon).", "HSE06 relaxation, with a search for lower states, in our DFT code, 7 runs (48 atoms): 144 to 575 s each on 8 vCPUs (AMD EPYC, Intel Xeon).", "HSE06 band edges of the host in our DFT code, 2 runs (4 atoms): 5 to 6 s each on 16 vCPUs (AMD EPYC).", "HSE06 relaxation of the host's own cell in our DFT code (4 atoms): 10 s on 8 vCPUs (Intel Xeon).", "DD-RSH-CAM single point, with a search for lower states, in our DFT code, 2 runs (48 atoms): 245 to 265 s each on 8 vCPUs (Intel Xeon).", "DD-RSH-CAM relaxation, with a search for lower states, in our DFT code, 7 runs (48 atoms): 183 to 676 s each on 8 vCPUs (AMD EPYC, Intel Xeon).", "DD-RSH-CAM band edges of the host in our DFT code, 2 runs (4 atoms): 6 to 7 s each on 16 vCPUs (AMD EPYC).", "DD-RSH-CAM relaxation of the host's own cell in our DFT code (4 atoms): 28 s on 8 vCPUs (Intel Xeon).", "HSE06 single point of a reference in our DFT code, 2 runs (1 to 29 atoms): 7 to 716 s each on 8 vCPUs (AMD EPYC).", "r²SCAN single point, with a search for lower states, in our DFT code, 4 runs (48 atoms): 30 to 159 s each on 8 vCPUs (AMD EPYC, Intel Xeon).", "r²SCAN single point of a reference in our DFT code, 2 runs (1 to 29 atoms): 4 to 75 s each on 8 vCPUs (AMD EPYC)."]}